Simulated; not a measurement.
{"formula": "CaCuIrO5", "space_group": "P-1", "property": "Mössbauer parameters", "of": {"nucleus": "193Ir"}, "method": {"name": "r²SCAN", "program": "dft", "known_error": "These runs use the DFT code's usual PAW data, as the ground state did."}, "notes": ["The hyperfine field rests on the calculated magnetic order, leaves out its orbital and dipolar parts, which can be as large, and isn't given as a value. It has hardly been tested at this nucleus, and may be several times off.", "Spin–orbit coupling is left out, which can move the gradients at and beside Ir. In our tests it moved some heavy elements' by next to nothing, and Bi's in Bi₂Se₃ by over half.", "The gradients are those of the magnetic state, whose order, uneven filling of the orbitals or slight distortion can give a site a gradient or an asymmetry that the structure's symmetry forbids.", "The gradient at Ir depends on how its open d shell is filled, which spin–orbit coupling, left out here, can change. In our tests on four salts of Fe with nearly degenerate d orbitals, the splittings were mostly 1.6 to 3 times too large.", "The remaining notes are on the crystal's structure and ground state.", "The ground state's band edges weren't searched for again with spin–orbit coupling, so its gap with that may be too wide. The ground state's two gaps alone don't show whether spin–orbit coupling has inverted the bands.", "The magnetic orders were compared without spin–orbit coupling, which is strong on Ir, and can change which is lowest.", "r²SCAN+U can choose the wrong magnetic order, or give one to a crystal that really has none.", "Where Cu is beyond divalent, the gap and the moments can be false: r²SCAN with a U gave both to LaCuO₃, whose films are paramagnetic metals (Wang et al., arXiv:2504.07369, 2025).", "With a U, an order of the d orbitals can distort a crystal far more than it really does."], "caution": "The crystal's structure or ground state is in some doubt; see the notes after the results.", "structure": {"cell": {"a": 5.272, "b": 5.802, "c": 7.149, "alpha": 106.86, "beta": 94.99, "gamma": 111.86}, "sites": [["Ca", "2i", 0.3385, 0.6712, 0.2127], ["Cu", "2i", 0.3849, 0.7458, 0.7504], ["Ir", "1a", 0, 0, 0], ["Ir", "1b", 0, 0, 0.5], ["O", "2i", 0.0792, 0.7012, 0.8844], ["O", "2i", 0.1609, 0.9998, 0.2566], ["O", "2i", 0.2646, 0.8565, 0.5531], ["O", "2i", 0.2771, 0.3391, 0.6216], ["O", "2i", 0.3762, 0.2401, 0.0178]], "relaxed_in": "r²SCAN+U (U = 3 eV on Cu)", "starting_structure": "a calculated one from the Alexandria database"}, "values": {"sites": {"Ir1": {"isomer_shift_mm_per_s": 0.67, "quadrupole_splitting_mm_per_s": 2.36, "Vzz_1e21_V_per_m2": 14.9, "asymmetry": 0.4, "Vzz_axis": "at 82° to its shortest bond (to O)", "contact_hyperfine_field_T": null}, "Ir2": {"isomer_shift_mm_per_s": 0.62, "quadrupole_splitting_mm_per_s": -0.84, "Vzz_1e21_V_per_m2": -5.2, "asymmetry": 0.52, "Vzz_axis": "at 40° to its shortest bond (to O)", "contact_hyperfine_field_T": null}}, "mean_isomer_shift_mm_per_s": 0.65}, "ground_state": {"method": "r²SCAN+U", "program": "dft", "energy_above_hull_meV_per_atom": 41, "magnetic_order": "antiferromagnetic"}, "notes_on_the_results": {"notes": ["The parameters are for atoms at rest. Velocities are for the γ ray of 73 keV. They are calculated without the U, on the structure and in the magnetic order that r²SCAN+U gave. The splitting has the sign of eQVzz, for the ground level's tabulated quadrupole moment Q of +751 mb (Stone, IAEA, INDC(NDS)-0833, 2021). A site's number counts its element's sites in the structure's order.", "At Ir1 the calculation gives a contact hyperfine field of size 73.8 T.", "At Ir2 the calculation gives a contact hyperfine field of size 23.0 T.", "By Löwdin's projections in the DFT code, Ir1's d orbitals hold 6.60 electrons, and dxy + dx²−y² − (dxz + dyz)/2 − dz² is −0.07, with z along the axis of Vzz; Ir2's d orbitals hold 6.62 electrons, and dxy + dx²−y² − (dxz + dyz)/2 − dz² is −0.01, with z along the axis of Vzz. These counts move charge from anions to cations, so they compare only between sites with like neighbours, and to about 0.03 electron. A positive imbalance makes Vzz more positive, but uneven p orbitals, which aren't counted, often outweigh it.", "The isomer shift is against Ir metal, from the density at the nucleus by a straight line that is fitted to the measured shifts of 7 sites. So few sites make the known error itself unsure, and five of them are complex ions, which we calculated in salts of our own choice.", "The remaining notes are on the crystal's structure and ground state.", "The crystal's relaxation began in space group C2/c with 16 atoms in the primitive cell, and didn't keep that symmetry.", "The electrons with a U may settle in several states, and this is the lowest that a search found in this cell.", "The crystal has moments on Ir, which has no U, and in our tests on such compounds so narrow a gap in r²SCAN+U was typically a seventh of HSE06's."]}, "run_times": {"this_property": ["r²SCAN single point with electric field gradients (32 atoms, 280 k-points, spin-polarised): 2.8 min on 16 vCPUs (Intel Xeon).", "r²SCAN single point with electric field gradients on a coarser k-mesh as a check (32 atoms, 144 k-points, spin-polarised): 2.4 min on 16 vCPUs (Intel Xeon).", "r²SCAN single point, 4 runs (32 atoms, spin-polarised): from 35 s (24 k-points) to 5.3 min (252 k-points) on 16 vCPUs (AMD EPYC), summing to 12 min.", "Together these used 4.5 vCPU-hours."]}}